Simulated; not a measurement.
{"defect": "a dangling bond on Si, backed by three Si (a model of the Pb1 centre)", "passivant": "S", "place": "1.1 Å into the Si from interface 2, Si(001) under Si₄O₅N₂", "stack": "Si₄O₅N₂ on Si(001)", "series": ["one dangling bond's passivants (at H122, a dangling bond on Si, backed by three Si (a model of the Pb1 centre)) in a stack of Si₄O₅N₂ on Si(001), by the passivant", "S on the dangling bonds in a stack of Si₄O₅N₂ on Si(001)"], "model": "The clean cell has 236 atoms and is 11.5 × 11.5 Å in the plane. It repeats 18 Å of Si and 11 Å of amorphous Si₄O₅N₂, with no vacuum. In the plane the Si has r²SCAN's lattice constant (a = 5.444 Å). The film is one small, fully bonded network of about 2.4 g/cm³, which stands in for the glass. The channel's atoms with one, two and three bonds to O or N number 4, 4 and 1 at interface 1, and 4, 5 and 3 at interface 2. The cell is one of 48 networks that were annealed by switching bonds under a model of springs, with six H atoms on chosen sorts of site. The learned potential PET-MAD relaxed the lowest, and r²SCAN chose among eight for a low energy, a clean gap, a small field in the channel and a usual density. The cell was aged until 47 anneals and pushes with PET-MAD proposed nothing that r²SCAN put 0.01 eV lower. r²SCAN then relaxed its atoms and its period. A real interface has many local structures, and this is only one.", "method": "Plane-wave PAW DFT in our DFT code, with waves that fade out about a cutoff of 510 eV and end at 561, the one k-point (¼, ¼, ¼) and 0.01 eV of Gaussian smearing. The meta-GGA r²SCAN and the screened hybrid HSE06 each relaxed all the atoms, at a fixed lattice. The learned potential PET-MAD, which knows no charge, relaxed 11 starts of the bare defect and 42 with the passivant, and proposed their forms. Rough neutral single points, and then the relaxed states' orbitals, suggested which charges could be stable with the Fermi level between about -1.6 and 2.7 eV on HSE06's scale below. No charge past ±4 was tried, nor past ±2 in a cell that differs from the clean one only by an O atom or an added H. r²SCAN relaxed the likeliest forms, and any that were built by rule, with the charge +1, 0 or −1 when bare and +4, +3, +2, +1, 0 or −1 with the passivant. In each charge that the passivated one held, it also relaxed any new form among the lowest two that another learned potential found from those forms and 32 or more distortions. For the passivated defect that search had two rounds, whose starts and forms are counted together, repeats included. The second had more and other distortions, and handed up to twice as many forms to r²SCAN. HSE06 relaxed the lowest of them, and further starts. Each charge's lowest state was then solved again with a free spin and a search for lower electronic states. A charge counts only if it stays at the defect, and its periodic images are removed by this study's own solution of Komsa and Pasquarello's model for layered dielectrics. The single points are only of the charges that HSE06 holds. So small a cell can't show a shallow level. A layer's band edges are calculated apart, in the same functional on a k-mesh, and lined up by the potential at its inner atoms. They are the bulk material's, and lack a thin layer's confinement, though a monolayer's are those of the lone sheet. A crystal's have r²SCAN's shift from spin–orbit coupling, which nothing else has, and a glass's lie in the tails of its bands. No energy has vibrations or temperature.", "known_errors": "Against 10 measured activation energies of H₂'s reaction with dangling bonds and of the H's loss, with zero-point terms, HSE06 was 0.35 eV off on average (16% of their size). That missed our marks, but beat predicting no change between like cases. The others' mean misses were: HISS 0.36 eV (17%), r²SCAN 0.39 eV (18%). At the Si and Ge of a channel, its barriers counted from H₂ in the gas were on average 0.33 eV too low (21%), and its energies to free an H atom 0.48 eV too high (18%). Some of the measured barriers count from H₂ dissolved in the oxide, which could move that first error by 0.1 eV (6%) either way. Those are all in Si, SiGe, SiC or SiO₂, and no other material's, passivant's or step's energy was checked. r²SCAN's anharmonic X–H stretches were on average 2.6% from 12 measured ones, some of them on free surfaces. That failed our check, as it did no better between like cases than predicting no change. Against 10 measured levels of dangling bonds at Si and SiC under SiO₂, HSE06 was 0.58 eV off on average (28% of the gap). That failed our check, as it did no better between like cases than predicting no change. On Si its +1/0 levels were on average 0.31 eV too low (28%), and its 0/−1 levels 0.13 eV too high (12%). On SiC those of a C adatom over a second-layer C, which may not be the measured centre, were 2.01 eV too high (62%). Against 46 measured levels of main-group defects in bulk crystals, placed in the middle of such stacks' channels, HSE06 gave a value for 43, and was 0.13 eV off on average (7% of the gap). That missed our marks, but beat predicting no change between like cases. Against 24 measured levels of transition metals placed likewise, HSE06 was 0.18 eV off on average (13% of the gap). That passed our check. Against 9 measured levels in insulators, which are less surely assigned, HSE06 gave a value for 7, and was 0.54 eV off on average (8% of the insulator's calculated gap), mostly too low. That missed our marks, but beat predicting no change between like cases. Against 36 measured valence offsets at insulators, HSE06 was 0.73 eV off on average (36% of their size), mostly too low. That missed our marks, but beat predicting no change between like cases. HSE06's isotropic hyperfine couplings were a median of 22% from 9 measured ones. That missed our marks, but beat predicting no change between like cases. A 4×4 k-mesh moved r²SCAN's formation energies of seven defects by up to 0.03 eV (about 1%) in a stack on Si that is 12 Å wide, and a Si vacancy's by 0.18 eV (about 5%) in one of 11 Å. The search for forms had one round unless the method says two, and it can miss a lower one, above all in a glass. After one round, a harder search put some charge over 0.1 eV lower in r²SCAN in 18 of 70 random defects, by 0.55 eV on average (19% of those formation energies) and up to 1.3. After two, a third round did so in 8 of 50 others, by 0.47 eV on average (23% of those formation energies) and up to 1.0. A state with fewer than two unpaired electrons had our DFT code's light search for lower electronic states, and its standard one lowered none of 180 such states. In 139 defects, VASP's r²SCAN levels on the same structures differed by 0.02 eV on average (0.8% of the first layer's HSE06 gap). In 73 cases drawn at random, a wider search from another seed found a passivated form over 0.1 eV lower in r²SCAN for 21, by up to 3.44 eV (74% of its binding energy). In 69 cases, VASP's r²SCAN binding energy on the same structures differed by 0.03 eV on average (0.5%).", "notes": ["The stack was built round an H atom at this site, so a larger passivant may have less room than one that was there as the insulator grew.", "In each charge the search preferred forms in which the passivant stays as a cap on that atom. One with other bonds can be lower.", "In HSE06 the passivant isn't only a cap, as it also bonds to other atoms: in charge +1 and 0, Si10; in charge −1, Si4. Such a charge's energies aren't those of one bond.", "Bare: At a level outside the gap of Si, one of the two charges would in time give its carrier to those bands. It stays at the defect here, since this thin cell's gap is wider or its own atoms hold it."], "conventions": "Edges, levels and orbitals count from each functional's own valence edge of Si, where that layer comes nearest to the bare defect. A built-in field makes that edge vary with depth, which moves any energy that changes the charge. A binding energy is what it takes to remove the passivant, and a reaction energy is negative where passivation gives energy off. A solid element has its r²SCAN structure, a dense k-mesh, and no spin unless it's Cr, Mn, Fe, Co or Ni. An energy at an edge or at mid-gap has the Fermi level there in Si, and each defect in its lowest held charge. Atoms keep their numbers in the clean stack, added ones follow those, and z runs across the layers. Each near atom is at its periodic image nearest the defect, so a bond may cross the cell's edge. An IAO charge is an atom's charge in our DFT code's intrinsic atomic orbitals.", "band_edges_eV": {"HSE06": {"Si": {"valence": 0.0, "conduction": 1.13}, "amorphous Si₄O₅N₂": {"valence": -2.21, "conduction": 3.79}}, "HISS": {"Si": {"valence": 0.0, "conduction": 1.41}, "amorphous Si₄O₅N₂": {"valence": -2.54, "conduction": 4.32}}, "TASK": {"Si": {"valence": 0.0, "conduction": 1.0}, "amorphous Si₄O₅N₂": {"valence": -2.13, "conduction": 4.49}}, "r²SCAN": {"Si": {"valence": 0.0, "conduction": 0.76}, "amorphous Si₄O₅N₂": {"valence": -1.8, "conduction": 3.23}}, "G₀W₀ from HSE06, in the bulk crystal, on HSE06's scale, with no like correction to the defect's levels": {"known_error": "G₀W₀'s edges aren't shown to be better than the hybrids'. It has no vertex terms or vibrations, its gap of Si is 1.41 eV, or 26% over the 1.12 measured at room temperature, and a start from r²SCAN made seven crystals' gaps 6 to 15% narrower.", "Si": {"valence": -0.55, "conduction": 0.86}}}, "binding_energy_eV": {"against a free S atom": {"with both in charge +1": {"HSE06": 2.99, "HISS": 2.9, "r²SCAN": 3.24}, "with both in charge 0": {"HSE06": 2.53, "HISS": 2.38, "r²SCAN": 2.76}, "with both in charge −1": {"HSE06": 2.83, "HISS": 2.81, "r²SCAN": 3.04}, "at the valence edge": {"HSE06": 2.99, "HISS": 2.9, "r²SCAN": 3.09}, "at mid-gap": {"HSE06": 2.56, "HISS": 2.42, "r²SCAN": 2.76}, "at the conduction edge": {"HSE06": 2.82, "HISS": 2.74, "r²SCAN": 2.92}}}, "reaction_energy_at_mid-gap_eV": {"exchanging atoms with orthorhombic S₈": {"HSE06": 0.29, "HISS": 0.27, "r²SCAN": 0.19}, "from H₂S, giving off H₂": {"HSE06": 0.71, "HISS": 0.77, "r²SCAN": 0.47}}, "effect on the gap of Si": {"bare, it has a deep level in the gap; with the passivant, it has a deep level in the gap": ["HSE06", "HISS", "TASK"], "bare, it is neutral across the gap; with the passivant, it has a deep level in the gap": ["r²SCAN"]}, "lowest_held_charges_as_the_Fermi_level_rises_through_that_gap": {"bare": {"HSE06": ["+1", "0"], "HISS": ["+1", "0"], "TASK": ["0", "−1"], "r²SCAN": ["0"]}, "passivated": {"HSE06": ["+1", "0", "−1"], "HISS": ["+1", "0", "−1"], "TASK": ["+1", "0", "−1"], "r²SCAN": ["+1", "0", "−1"]}}, "charge_transition_levels_eV": {"bare": {"+1/0": {"HSE06": 0.13, "HISS": 0.22, "TASK": -0.18, "r²SCAN": -0.15}, "0/−1": {"HSE06": 1.13, "HISS": 1.47, "TASK": 0.98, "r²SCAN": 0.88}}, "passivated": {"+1/0": {"HSE06": 0.59, "HISS": 0.74, "TASK": 0.33, "r²SCAN": 0.32}, "0/−1": {"HSE06": 0.83, "HISS": 1.05, "TASK": 0.71, "r²SCAN": 0.6}}}, "agreement_of_the_functionals": {"spread_of_the_binding_energy_at_mid-gap": "0.34 eV, or 13% of HSE06's binding energy", "all_give_the_reaction_with_the_elements_one_sign": true}, "bare_at_mid-gap_in_HSE06": [{"charge": "0", "net_spin_moment_mu_B": 1, "atoms": [{"atom": "Si2", "bonds_angstrom": {"Si10": 2.317, "Si11": 2.323, "Si3": 2.325}, "bond_angles_degrees": [105.4, 107.0, 115.4], "iao_charge": -0.07, "iao_charge_in_the_clean_stack": 0.04}], "largest_move_of_a_host_atom_angstrom": {"within 5 Å": 0.08, "beyond": 0.15}, "hirshfeld_spins": {"Si2": 0.56}, "hyperfine_couplings_MHz": [{"atom": "Si2", "isotope": "Si-29", "isotropic": -356.7, "principal_values": [-499.3, -286.6, -284.4]}, {"atom": "Si23", "isotope": "Si-29", "isotropic": -32.0, "principal_values": [-38.1, -30.1, -27.7]}, {"atom": "Si22", "isotope": "Si-29", "isotropic": -23.8, "principal_values": [-32.9, -19.4, -19.0]}, {"atom": "Si3", "isotope": "Si-29", "isotropic": -20.6, "principal_values": [-28.6, -17.8, -15.4]}], "localised_orbitals": [{"eV": -0.15, "spin": "up", "filling": 1.0, "share_on_the_near_atoms": 0.67, "largest_shares": {"Si2": 0.33, "Si10": 0.06, "Si11": 0.05}}], "included_correction_for_periodic_images_eV": 0.0}], "passivated_in_HSE06": [{"charge": "+1", "net_spin_moment_mu_B": 0, "atoms": [{"atom": "S237", "bonds_angstrom": {"Si2": 2.058, "Si10": 2.214}, "bond_angles_degrees": [72.0], "iao_charge": -0.19}, {"atom": "Si2", "bonds_angstrom": {"S237": 2.058, "Si11": 2.303, "Si3": 2.326, "Si10": 2.515}, "bond_angles_degrees": [56.9, 108.5, 115.6, 115.8, 117.5, 129.6], "iao_charge": 0.24, "iao_charge_in_the_clean_stack": 0.04}], "new_bonds_angstrom": {"Si2–S237": 2.06, "Si10–S237": 2.21}, "largest_move_of_a_host_atom_angstrom": {"within 5 Å": 0.4, "beyond": 0.27}, "localised_orbitals": [{"eV": 0.69, "spin": "both", "filling": 0.0, "share_on_the_near_atoms": 0.71, "largest_shares": {"Si2": 0.24, "S237": 0.1, "Si10": 0.09, "Si22": 0.08}}], "included_correction_for_periodic_images_eV": 0.05, "near_atoms_angstrom": {"S237": [-0.45, 0.73, -0.46], "Si2": [0.56, -0.73, 0.58], "Si10": [-0.28, 1.38, 1.65], "Si3": [2.79, -0.71, -0.08], "O233": [-2.67, -1.07, -0.6], "Si11": [-0.21, -2.73, 1.42], "O232": [2.84, 0.17, -1.41], "Si4": [-0.12, 3.35, 0.39], "O208": [0.37, -0.63, -3.31], "O230": [1.34, 3.26, -0.35], "Si22": [1.76, 1.24, 2.88], "O214": [-2.14, 0.16, -2.91], "Si172": [-2.58, -1.25, -2.21], "O219": [-1.59, 3.35, -0.37], "O195": [1.5, 1.7, -2.96], "O121": [3.27, -2.23, -0.11], "O120": [3.87, -0.1, 0.96], "Si166": [0.73, 0.78, -4.04], "Si23": [1.7, -2.71, 2.81]}}, {"charge": "0", "net_spin_moment_mu_B": 1, "atoms": [{"atom": "S237", "bonds_angstrom": {"Si2": 2.088, "Si10": 2.293}, "bond_angles_degrees": [65.8], "iao_charge": -0.31}, {"atom": "Si2", "bonds_angstrom": {"S237": 2.088, "Si11": 2.291, "Si3": 2.311, "Si10": 2.386}, "bond_angles_degrees": [61.2, 107.3, 113.2, 113.4, 121.0, 131.0], "iao_charge": 0.07, "iao_charge_in_the_clean_stack": 0.04}], "new_bonds_angstrom": {"Si2–S237": 2.09, "Si10–S237": 2.29}, "largest_move_of_a_host_atom_angstrom": {"within 5 Å": 0.35, "beyond": 0.19}, "hirshfeld_spins": {"S237": 0.2, "Si2": 0.19, "Si22": 0.1, "Si10": 0.1}, "hyperfine_couplings_MHz": [{"atom": "Si22", "isotope": "Si-29", "isotropic": -136.1, "principal_values": [-163.0, -123.7, -121.5]}, {"atom": "Si2", "isotope": "Si-29", "isotropic": -100.4, "principal_values": [-158.3, -72.2, -70.8]}, {"atom": "Si4", "isotope": "Si-29", "isotropic": -97.9, "principal_values": [-120.5, -86.8, -86.5]}, {"atom": "S237", "isotope": "S-33", "isotropic": 6.4, "principal_values": [-19.7, -19.2, 58.1]}], "localised_orbitals": [{"eV": 0.45, "spin": "up", "filling": 1.0, "share_on_the_near_atoms": 0.71, "largest_shares": {"Si2": 0.16, "S237": 0.16, "Si10": 0.11, "Si22": 0.1}}, {"eV": 1.37, "spin": "down", "filling": 0.0, "share_on_the_near_atoms": 0.64, "largest_shares": {"Si2": 0.16, "S237": 0.14, "Si10": 0.09, "Si22": 0.09}}], "included_correction_for_periodic_images_eV": 0.0}, {"charge": "−1", "net_spin_moment_mu_B": 0, "atoms": [{"atom": "S237", "bonds_angstrom": {"Si2": 2.13, "Si4": 2.315}, "bond_angles_degrees": [96.3], "iao_charge": -0.46}, {"atom": "Si2", "bonds_angstrom": {"S237": 2.13, "Si10": 2.304, "Si3": 2.334, "Si11": 2.389}, "bond_angles_degrees": [84.0, 100.6, 108.0, 110.5, 116.2, 136.2], "iao_charge": 0.1, "iao_charge_in_the_clean_stack": 0.04}], "new_bonds_angstrom": {"Si2–S237": 2.13, "Si4–S237": 2.31}, "largest_move_of_a_host_atom_angstrom": {"within 5 Å": 0.37, "beyond": 0.71}, "localised_orbitals": [{"eV": 0.44, "spin": "both", "filling": 1.0, "share_on_the_near_atoms": 0.5, "largest_shares": {"S237": 0.16, "Si10": 0.14, "Si13": 0.11, "Si4": 0.09}}], "included_correction_for_periodic_images_eV": 0.09}], "higher_forms_with_the_passivant": {"charge +1": {"r²SCAN": [{"eV_higher": 0.55, "net_spin_moment_mu_B": 0, "new_bonds_angstrom": {"Si2–S237": 2.23, "Si4–S237": 2.1, "Si13–O219": 1.69}, "broken_bonds_angstrom": {"Si4–Si13": 2.88, "Si9–O219": 3.17}}]}}, "charges_tried_and_not_held_with_the_passivant": {"r²SCAN": {"+4": "a hole lay in the stack's own filled states, wholly or in part", "+3": "a hole lay in the stack's own filled states, wholly or in part", "+2": "a hole lay in the stack's own filled states, wholly or in part"}}, "run_times": ["r²SCAN relaxation in our DFT code, 10 runs (235 to 236 atoms): 60 to 140 s each on 16 vCPUs (AMD EPYC).", "search of the defect's forms with the learned potential PET-MAD, 3 runs (235 to 236 atoms): 167 to 203 s each on 16 vCPUs (Intel Xeon).", "r²SCAN single point with a search for lower states in our DFT code, 4 runs (235 to 236 atoms): 84 to 185 s each on 16 vCPUs (AMD EPYC).", "r²SCAN rough single points on the proposed forms in our DFT code, 4 runs (235 to 236 atoms): 30 to 112 s each on 16 vCPUs (AMD EPYC, AMD EPYC 9755, Intel Xeon 6975P-C).", "HSE06 relaxation in our DFT code, 4 runs (235 to 236 atoms): 206 to 580 s each on 16 vCPUs (AMD EPYC).", "HSE06 single point with a search for lower states in our DFT code, 4 runs (235 to 236 atoms): 29 to 35 s each on one H200.", "HISS single point with a search for lower states in our DFT code, 4 runs (235 to 236 atoms): 45 to 52 s each on one H200.", "TASK single point with a search for lower states in our DFT code, 4 runs (235 to 236 atoms): 90 to 151 s each on 16 vCPUs (AMD EPYC).", "r²SCAN relaxation in our DFT code, 15 runs (236 atoms): 10 to 27 s each on one H100.", "relaxations with a learned potential, and not DFT, 6 runs (236 atoms): 3 to 9 s each on one shared H100.", "r²SCAN single point with a search for lower states in our DFT code, 3 runs (236 atoms): 12 to 15 s each on one H100.", "HSE06 relaxation in our DFT code, 3 runs (236 atoms): 16 to 23 s each on one H100.", "HSE06 single point with a search for lower states in our DFT code, 3 runs (236 atoms): 30 to 37 s each on one H100.", "HISS single point with a search for lower states in our DFT code, 3 runs (236 atoms): 45 to 51 s each on one H100.", "TASK single point with a search for lower states in our DFT code, 3 runs (236 atoms): 11 to 13 s each on one H100."]}